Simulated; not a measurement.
{"step": "Co(iPr-amd)2* → Co(CH3CH(CH2)NC(CH3)NCH(CH3)CH3)(iPr-amd)* + H*", "covered_by": "Cl*, 8 in the cell, or 5.1 a nm²", "abbreviations": {"iPr-amd": "N,N'-diisopropylacetamidinate, C8H17N2"}, "face": "CoSi(100)", "about": "Part of a network of reactions for the thermal atomic layer deposition of CoSi on itself. The slab was cut from the crystal at rev-vdW-DF2's lattice (a = 4.419 Å), and is 7.5 Å thick, with its lowest 50% of atoms held and Co and Si outermost. In rev-vdW-DF2 it had the lowest surface energy, by only 1 to 3%, of 29 endings of 6 low-index faces that aren't polar, each in its smallest cell, at chemical potentials midway between those of the film's equilibria with its two neighbouring solids. In rev-vdW-DF2's tests of this slab with Cl, CO and an adatom, a finer k-mesh than the energies' moved an energy of adsorption by up to 0.008 eV (0.5%), a wider cell (where the site was the same) by 0.005 eV (0.3%), and more held layers by 0.01 eV (0.7%), where the percentages are of those energies' mean size. The clean slab has no moment in rev-vdW-DF2, but r²SCAN+rVV10 has a magnetic state that is 20 meV an atom lower, which isn't used.", "method": "Plane-wave PAW DFT in our DFT code. rev-vdW-DF2 made the structures and vibrations, from starts that learned potentials proposed, and r²SCAN+rVV10, optB88-vdW and RPBE are single points on those structures. optB88-vdW is close kin to rev-vdW-DF2, so their agreement shows little. RPBE has no dispersion, so it binds large fragments too weakly, to the slab and to each other. A star marks what is adsorbed. Energies are electronic, with no zero-point energy unless they say so. PET-MAD ran with D3 dispersion. The slab is Co64Si64, with its lowest 64 atoms held, in a cell of 1.56 nm² by 30 Å, with a dipole correction. Its k-mesh is 2×2 shifted for structures and 2×2 shifted for energies, which are extrapolated from a Gaussian smearing of 0.2 eV. Each energy had a search for lower electronic states. rev-vdW-DF2's also tested for a magnet, and the other methods have spin only where it found one. In a bond or a structure the slab's atoms are marked (s) and the layer's (l), and z is from the slab's highest atom under the layer alone. Atoms count as bonded within 1.22 times the sum of their covalent radii plus 0.1 Å, and hollows of different stacking aren't told apart. Wavenumbers are with the slab held still, so by the reduced mass the stretch of a bond to one of its atoms is too low, by up to about half where that atom is much the lighter. The layer is held still too, so the stretch of a heavy atom's bond to one of its light atoms can be several times too low. The layer's copies are spectators, and whatever the equation names is added to them. Every structure has that same count, which stay whole on the slab but are arranged anew, and its energy is taken against the layer alone, as its own search arranged it, which needn't be the lowest way. What is added can squeeze the spectators into the rest of a small cell, which can cost more than on a wide face at this coverage. Only a metal atom that is added, bare or in a complex, may bond to spectators, and not if one of its ligands is their like. Any other bond to one counts as another species, and so as another step. Whether such a layer would form, or last at a process's temperature, isn't tested here. Each reactant and product is at its lowest found, in a cell of its own with the whole layer. But Co(iPr-amd)2* was sought by landing the free molecule, so a lower form may lie behind a barrier. A path may pass through such a form, and the values still count from the given one.", "the_layer_alone_in_rev-vdW-DF2": {"copies_by_their_bonds": {"Cl to 1 Co and 1 Si": 8}}, "search": "The learned potential PET-MAD began 18 scans and 40 guesses with the bonds half made, tried tops in 64 further arrangements of the spectators, and refined the lowest. A further search put DFT's top on the clean face among the spectators. DFT tried only the lowest few paths, and a lower one may exist. Moves between sites, of the spectators too, are taken to be faster than the step.", "known_errors": ["Against 15 barriers of small molecules on Ru, Rh, Ir and NiAl, derived from measurements (three are those of functionals that match molecular beams, one of them RPBE), the mean absolute error was 0.41 eV (46% of the mean size) in rev-vdW-DF2, 0.50 (55%) in r²SCAN+rVV10, 0.35 (39%) in optB88-vdW and 0.16 (18%) in RPBE. On average rev-vdW-DF2 put the 7 from the gas 0.56 eV (77%) too low, the 5 splittings on the surface 0.29 eV (31%) too low and the 3 recombinations 0.28 eV (22%) too high. In rev-vdW-DF2, 29 differences between them of over 0.2 eV (0.87 on average) were 58% off, and 86% had the right sign. So rev-vdW-DF2 missed our pass mark (0.2 eV and 25%, with differences under 50% off and 85% right in sign). RPBE met it. Trends between faces are barely tested. No measured case had a halogen, a precursor or a large ligand, or was on Mo or a silicide.", "In all 26 whole reactions that were checked against tabulated enthalpies (of metal halides, carbonyls and RuO₄), all four methods put the way from the gaseous precursor to the film too far uphill, by a mean 1.6 to 1.9 eV a molecule (47% to 57% of the mean size). Their spread doesn't show this error, and how it's shared among the steps is unknown.", "That check is of clean faces. Among spectators only two values were checked, water's binding among O on Ru and CO's barrier to burning among O on Rh (with 0.44 of a layer, against the measured 0.5), and the mean absolute error was 0.18 eV (20% of the mean size) in rev-vdW-DF2, 0.33 (37%) in r²SCAN+rVV10, 0.18 (21%) in optB88-vdW and 0.27 (30%) in RPBE. These are too few for a pass.", "A lower arrangement may exist. A fragment that is no step's reactant has seldom had such a start.", "Of 161 random states and tops on covered faces, a search twice as long from another seed found one lower by over 0.1 eV for 29 (18%), by 1.12 eV at most, and only a higher one for 25. It found one for 1 of the 2 that had none.", "In 14 random cases with no spin in the narrower cells, VASP's r²SCAN+rVV10 gave the saddles' heights over their two ends within 0.008 eV of this program's on average (1.0% of their mean size), and 0.04 eV at worst."], "outcome": "The top is a saddle that was converged on DFT's forces, with a negative curvature along its mode. DFT relaxations from its two sides gave the structures before and after it. Those could stop at 0.05 eV/Å, so either may be a shelf and no true minimum.", "top_above_the_reactants_eV": {"covered": {"rev-vdW-DF2": 1.34, "r²SCAN+rVV10": 1.22, "optB88-vdW": 1.5, "RPBE": 5.56, "range": "4.34 eV, 180% of their mean size (0.28 eV without RPBE)"}, "clean": {"rev-vdW-DF2": 0.52, "r²SCAN+rVV10": 0.49, "optB88-vdW": 0.62, "RPBE": 0.63}}, "top_above_the_free_molecule_eV": {"covered": {"rev-vdW-DF2": -0.38, "optB88-vdW": -0.61, "RPBE": 5.63, "range": "6.24 eV, 283% of their mean size (0.23 eV without RPBE)", "signs": "differ, but only by RPBE's"}, "clean": {"rev-vdW-DF2": -3.83, "optB88-vdW": -3.81, "RPBE": 0.37}}, "rise_of_the_top_from_the_clean_face_eV": {"rev-vdW-DF2": 3.45, "r²SCAN+rVV10": 3.66, "optB88-vdW": 3.21, "RPBE": 5.25, "range": "2.04 eV, 52% of their mean size (0.45 eV without RPBE)", "signs": "agree"}, "entrance": "PET-MAD pressed the molecule through the layer onto the slab and lifted it off in several ways, and DFT relaxed only the highest point of the lowest one or two, with the height of its centre held and springs that keep its bonds from stretching far, which can raise it. A point whose layer then moved by over 0.8 Å is passed over, so the easiest way in may be lower. It lay 4.9 Å from the slab, and at -0.69 eV against the free molecule in rev-vdW-DF2. So no clear barrier over the gas was seen, but the potential may hide one further in.", "rates": {"about": "By transition-state theory, at kT/h over the highest in free energy of the top and the two sides, with no tunnelling, diffusion or count of equivalent paths. Where two fragments meet, a constant is per site, and is to be multiplied by both coverages. The adsorbate's atoms vibrate harmonically on a rigid slab, with imaginary modes and those under 50 cm⁻¹ raised to that, which understates the entropy of what is loosely bound. They leave out the layer's own vibrations and the entropy of its arrangements. The products apart have no energy here, so no rise to them is counted.", "°C": [200, 300, 400], "forward": {"rev-vdW-DF2_zero_point_change_to_the_top_eV": -0.04, "rev-vdW-DF2_prefactor_over_the_top_at_300_°C_per_s": "8.1e+07", "log10_rate_constant_per_s": {"rev-vdW-DF2": [-5.8, -3.5, -1.9], "r²SCAN+rVV10": [-4.6, -2.5, -1.0], "optB88-vdW": [-7.5, -4.9, -3.1], "RPBE": [-50.8, -40.6, -33.5], "range": [46.2, 38.1, 32.5], "range_without_RPBE": [2.9, 2.4, 2.1]}}, "from_the_gas": {"about": "Of an ideal gas that is trapped at every collision, and then either leaves or takes this step, on 15 sites a nm². It assumes a free way to where the path begins, which may be a ready hole in the layer, so the real chance may be orders of magnitude lower.", "collisions_per_site_and_s_at_10_Pa": [4400.0, 4000.0, 3700.0], "log10_chance_per_collision_if_the_way_in_is_free": {"rev-vdW-DF2": [-8.2, -8.8, -9.2], "optB88-vdW": [-5.8, -6.9, -7.6], "RPBE": [-72.2, -61.7, -54.2], "range": [66.4, 54.8, 46.6], "range_without_RPBE": [2.4, 1.9, 1.6]}}}, "in_rev-vdW-DF2": {"apart": {"Co(iPr-amd)2*": "it lies clear of the slab"}, "along_the_path": {"before": {"eV_against_the_top_on_the_structures_mesh": -0.56, "parting_C41–H43_Å": 1.14, "bonded": "Co to 2 Co and 2 Si; N to 1 Si (×2); N to 1 Co (×2); H to 1 Co"}, "top": {"eV_against_the_top_on_the_structures_mesh": 0.0, "parting_C41–H43_Å": 1.65, "bonded": "Co to 2 Co and 2 Si; N to 1 Si (×2); N to 1 Co (×2); C to 1 Co; H to 1 Co"}, "after": {"eV_against_the_top_on_the_structures_mesh": -0.19, "parting_C41–H43_Å": 2.16, "bonded": "Co to 2 Co and 2 Si; N to 1 Si (×2); N to 1 Co (×2); C to 1 Co; H to 2 Co"}}, "at_the_top": {"bonds_to_the_slab_Å": {"Co1–Si(s)": [2.26, 2.49], "Co1–Co(s)": [2.5, 2.54], "N7–Si(s)": [1.85], "N18–Co(s)": [2.08], "N34–Si(s)": [1.93], "C41–Co(s)": [2.08], "H43–Co(s)": [1.51], "N45–Co(s)": [2.16]}, "own_bonds_Å": {"C2–C6": 1.51, "C6–N7": 1.34, "N7–C8": 1.51, "C8–C10": 1.53, "C8–C14": 1.53, "Co1–N18": 2.04, "C6–N18": 1.38, "N18–C19": 1.52, "C19–C21": 1.51, "C19–C25": 1.52, "C29–C33": 1.5, "C33–N34": 1.36, "N34–C35": 1.48, "C35–C37": 1.54, "C35–C41": 1.52, "Co1–N45": 2.05, "C33–N45": 1.35, "N45–C46": 1.5, "C46–C48": 1.53, "C46–C52": 1.52}, "bader_charge_e": -0.97, "bader_charges_e": {"Co1": 0.39, "C2": 0.01, "C6": 0.89, "N7": -1.37, "C8": 0.3, "C10": 0.02, "C14": 0.02, "N18": -1.03, "C19": 0.3, "C21": 0.01, "C25": 0.02, "C29": 0.01, "C33": 0.94, "N34": -1.35, "C35": 0.33, "C37": 0.02, "C41": -0.17, "N45": -1.1, "C46": 0.31, "C48": 0.02, "C52": 0.02}, "work_function_eV": {"the_layer_alone": 5.61, "with_it": 4.1}, "moment_of_the_cell_μB": 1.37, "wavenumbers_cm-1": "784i 65 76 90 98 104 110 118 130 135 144 153 170 177 178 179 188 191 202 203 208 216 222 230 235 252 256 258 262 267 275 294 307 310 326 334 345 357 368 376 407 409 413 419 443 446 475 476 491 502 534 563 577 594 670 682 753 775 784 799 812 871 873 891 899 902 905 910 931 939 941 970 989 991 998 998 999 1027 1070 1073 1102 1107 1116 1116 1121 1131 1148 1151 1156 1174 1216 1266 1285 1293 1300 1308 1310 1316 1336 1337 1341 1345 1348 1354 1355 1361 1362 1368 1375 1385 1397 1403 1410 1415 1418 1424 1425 1426 1429 1431 1433 1436 1438 1442 1447 1453 1458 1463 1468 1470 1480 1895 2923 2936 2936 2949 2952 2953 2954 2961 2962 2971 2974 2993 2997 3002 3008 3009 3014 3015 3017 3024 3026 3027 3030 3038 3039 3041 3044 3048 3060 3069 3091 3121 3126", "to_the_nearest_spectators_Å": ["H9–Cl(l) 2.35", "H47–Cl(l) 2.41", "H54–Cl(l) 2.60"], "structure_Å": "Co1 0.00 0.00 1.34; C2 -0.69 -1.23 4.52; H3 -0.27 -0.23 4.61; H4 -1.61 -1.27 5.13; H5 0.03 -1.93 4.94; C6 -0.95 -1.57 3.07; N7 -0.50 -2.75 2.62; C8 -0.35 -3.93 3.55; H9 -0.37 -4.77 2.85; C10 0.98 -4.04 4.30; H11 1.02 -3.44 5.22; H12 1.83 -3.78 3.66; H13 1.11 -5.09 4.61; C14 -1.57 -4.15 4.46; H15 -1.58 -5.20 4.76; H16 -2.51 -3.95 3.92; H17 -1.54 -3.54 5.37; N18 -1.68 -0.73 2.25; C19 -2.55 0.20 3.08; H20 -2.02 0.36 4.02; C21 -2.77 1.58 2.51; H22 -1.84 2.02 2.13; H23 -3.50 1.60 1.69; H24 -3.15 2.25 3.30; C25 -3.88 -0.46 3.45; H26 -4.55 -0.53 2.58; H27 -3.74 -1.47 3.85; H28 -4.38 0.16 4.20; C29 3.09 1.63 3.46; H30 3.98 1.01 3.56; H31 2.71 1.88 4.46; H32 3.41 2.58 2.99; C33 2.06 1.00 2.58; N34 2.21 -0.23 2.04; C35 3.16 -1.23 2.59; H36 2.77 -2.19 2.22; C37 3.19 -1.35 4.12; H38 2.18 -1.26 4.55; H39 3.58 -2.35 4.37; H40 3.84 -0.62 4.61; C41 4.54 -0.99 1.98; H42 4.84 0.06 2.05; H43 5.49 -1.67 0.81; H44 5.27 -1.59 2.54; N45 0.94 1.63 2.17; C46 0.42 2.79 2.96; H47 -0.45 3.13 2.39; C48 -0.07 2.42 4.36; H49 -0.87 1.67 4.34; H50 -0.49 3.33 4.82; H51 0.74 2.06 5.01; C52 1.32 4.00 3.05; H53 2.04 3.97 3.89; H54 1.89 4.16 2.13; H55 0.67 4.87 3.21; Si(s) -0.56 0.36 -0.82; Si(s) 2.16 -0.27 0.12; Co(s) -1.98 -1.15 0.23; Co(s) 1.03 1.86 0.02; Si(s) -0.60 -3.00 0.79; Co(s) 4.32 -1.30 -0.07; Cl(l) 1.49 -5.67 1.73; Cl(l) -1.98 4.97 2.15; Cl(l) 4.37 4.98 2.13"}}, "notes": ["Each method takes the free molecule at its own lowest spin, with 1 unpaired electron in rev-vdW-DF2, but 3 in r²SCAN+rVV10 and 3 in RPBE. On the surface they all began from rev-vdW-DF2's spin, so one that favours another may bind it too weakly, by up to several tenths of an eV.", "Co(iPr-amd)2* is bound differently on the clean face (Co to 3 Co and 2 Si; N to 1 Si (×2); N to 1 Co (×2)), so the two faces' values are of unlike states.", "The two faces' tops are bound in unlike ways, so their difference includes a change of path."], "doubts": ["Some of these results are doubtful; see the notes after them."], "notes_on_the_results": {"doubts": ["Co(iPr-amd)2* has a moment, but r²SCAN+rVV10 would make the whole slab a magnet. So that method ran without spin, and its energy includes rev-vdW-DF2's change with spin, of -0.28 eV.", "Co(iPr-amd)2* has no bond to the surface, but a Bader charge of +0.52 e in rev-vdW-DF2. The energy of such a transfer of charge depends on the cell's area, and these functionals tend to overstate it.", "Co(iPr-amd)2* on the clean face has a moment, but r²SCAN+rVV10 would make the whole slab a magnet. So that method ran without spin, and its energy includes rev-vdW-DF2's change with spin, of -0.08 eV.", "The top, with the layer, moves an atom of the slab by about 1.14 Å, so it doesn't simply lie on the face as that was cut.", "The top has a moment, but r²SCAN+rVV10 would make the whole slab a magnet. So that method ran without spin, and its energy includes rev-vdW-DF2's change with spin, of -0.18 eV.", "The clean face's top has a moment, but r²SCAN+rVV10 would make the whole slab a magnet. So that method ran without spin, and its energy includes rev-vdW-DF2's change with spin, of -0.06 eV."]}, "run_times": ["a search for a fragment's layers with the learned potential PET-MAD (152 atoms): 6,152 s on 16 vCPUs (AMD EPYC).", "anneals by molecular dynamics, and relaxations with a learned potential, and not DFT (136 atoms): 141 s on one shared H100.", "relaxations with a learned potential, and not DFT (136 atoms): 2 s on one shared H100.", "rev-vdW-DF2 relaxation of a slab in our DFT code, 5 runs (136 atoms): 113 to 1,082 s each on 16 vCPUs (AMD EPYC, Intel Xeon).", "rev-vdW-DF2 single point on a slab in our DFT code, with a search for lower electronic states, 5 runs (136 to 191 atoms): 59 to 4,014 s each on 16 vCPUs (AMD EPYC, Intel Xeon).", "a search for a fragment's poses with the learned potential PET-MAD (183 atoms): 3,096 s on 16 vCPUs (AMD EPYC).", "a search for a step's saddles with the learned potential PET-MAD, 3 runs (183 to 191 atoms): 1,225 to 2,033 s each on 16 vCPUs (AMD EPYC).", "a search for a fragment's poses among spectators with the learned potential PET-MAD (191 atoms): 3,308 s on 16 vCPUs (AMD EPYC).", "rev-vdW-DF2 search for a saddle and its ends in our DFT code, with the learned potential PET-MAD choosing the steps (191 atoms): 12,406 s on 16 vCPUs (Intel Xeon).", "r²SCAN+rVV10 single point on a slab in our DFT code, with a search for lower electronic states, 2 runs (136 to 191 atoms): 252 to 371 s each on 16 vCPUs (AMD EPYC).", "optB88-vdW single point on a slab in our DFT code, with a search for lower electronic states, 2 runs (136 to 191 atoms): 62 to 1,049 s each on 16 vCPUs (AMD EPYC).", "RPBE single point on a slab in our DFT code, with a search for lower electronic states, 2 runs (136 to 191 atoms): 46 to 975 s each on 16 vCPUs (AMD EPYC, Intel Xeon).", "rev-vdW-DF2 force constants of an adsorbate by finite differences in our DFT code, 10 runs (191 atoms): 1,583 to 9,537 s each on 16 vCPUs (AMD EPYC, Intel Xeon)."]}